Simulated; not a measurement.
{"material": "amorphous SiO₂/largely crystalline HfO₂ with an oxide layer of 75% Sr and 25% Pr", "family": "dipole layers between amorphous silica and largely crystalline hafnia", "design": {"dopant": "Sr", "codopant": "Pr", "share": 25}, "added_cations_1e14_per_cm2": {"Pr": 1.81, "Sr": 5.44}, "method": "Learned potentials made this structure. NEP89 quenched the two films, and PET-MAD relaxed them, and then, with every mass set to 25 u, melted the middle of the stack at 5000 K, held it at 3200 K for 4.5 ps, cooled it to 1400 K in 9 ps and then to 100 K, and relaxed it. r²SCAN in our DFT code at 500 eV (PAW, Γ point, dipole correction) then relaxed it for up to 12 steps, towards 0.12 eV/Å. Atoms tagged 0 stayed where the potentials put them, and those tagged 2 moved as one body. The undoped stacks' and crystalline oxides' values were calculated beforehand in our DFT code, with the same PAW files. A threshold shift is the vacuum step of a blank, which is the same stack with a layer of HfO₂, less this stack's. The learned potential is poor for open 4f shells, so it melted La in place of Pr, and only the DFT relaxation tells the two apart. There Pr is trivalent, with its 4f electrons held in the core, so their levels are left out of the gap.", "check_against_measurements": "This method missed its check: for six elements, differences between mean shifts were 0.32 V off, where 0.25 was allowed and predicting no change gives 0.44. That supports a large change's direction, and not its size. The other quantities are unchecked. No measured shift was compared for Pr. Measured with Sr alone, in other stacks: the most negative of five caps of unknown dose (Kirsch et al., Applied Physics Letters, 2008), whose shifts were 0.25 to 0.6 V in size (Sivasubramani et al., VLSI Symposium 2007).", "limits": "There is no silicon channel, gate metal or fixed charge, and the layer was put at the interface by hand. The potentials have no explicit long-range electrostatics. PET-MAD's energies favour large dipoles more than r²SCAN's do, so it probably exaggerates differences between layers. The slab's free faces can set its gap. The melt's height is fixed by an assumed volume for each oxide, which the added thickness mostly repeats.", "note": "This is one small glass. Its step scatters from glass to glass by 0.6 to 1.2 V, depending on the layer, so only the mean of many is a prediction. A state's shares are as our DFT code divides it among the atoms, and another division would give other shares.", "caution": "Some of these results are doubtful; see the notes after them.", "zero_of_the_shifts": "The blank only adds HfO₂ to HfO₂, which should shift nothing, yet its vacuum step lies 0.26 ± 0.05 V from that of the stack with no layer, for an unknown cause. So the zero of these shifts is unsure by about that much, and those from the blank were mostly more negative than the measured ones.", "threshold_shift_of_all_cells_V": {"mean": -0.888, "standard_error": 0.077, "cells": 127, "mean_from_the_stack_with_no_layer": -0.621}, "r2SCAN": {"vacuum_step_hafnia_less_silica_eV": 0.152, "slab_gap_eV": 3.386, "highest_filled_state_shares": {"O": 0.94, "Si": 0.0, "Hf": 0.01, "Sr": 0.02, "Pr": 0.01}, "lowest_empty_state_shares": {"O": 0.68, "Si": 0.27, "Hf": 0.0, "Sr": 0.04, "Pr": 0.01}, "threshold_shift_V": -2.014, "largest_force_left_eV_per_angstrom": 0.105, "dopants": {"Pr": {"effective_coordination_number": 3.95, "oxygen_bond_angstrom": 2.301, "share_of_its_oxygens_on_Si": 0.38, "share_of_its_oxygens_on_Hf": 0.5}, "Sr": {"effective_coordination_number": 4.74, "oxygen_bond_angstrom": 2.481, "share_of_its_oxygens_on_Si": 0.5, "share_of_its_oxygens_on_Hf": 0.45}}, "Si_O_Si_bridges": 44, "oxygens_on_one_Si": 8, "O_O_bonds": 0}, "structure_from_the_learned_potentials": {"cell_angstrom": [10.5, 10.5, 29.0], "elements": "O O O O Si O Si O O O O O Si O O Si Si Si O Si Si O O O Si O Si O O Si O O O Si O O O O O Si Si O O Si O O O O O Si Si O O O O O O Si Si O Si O O O Si Si O O Si O O Si O Hf Hf O O O O O O O O O O O O Hf O O Hf Hf O O O Hf Hf O O Hf O Hf Hf O Hf Hf Hf Hf O O Hf O Hf O O O O O O O O O O Hf O O O O Hf Hf Hf Hf O O O O Hf O Hf O O Hf O O O O Sr Sr O Sr Sr O O O Sr Pr O O Sr Pr O", "tags": "01001111001000010100011011110001001000001110110010001011111100011010110121211222221112211222122211121112112111222212111121112122211212222221211111111111111111111", "positions_angstrom": [[7.958, 3.794, 7.592], [6.302, 8.623, 9.907], [5.118, 6.359, 5.292], [9.864, 5.05, 6.041], [3.045, 9.325, 9.63], [1.456, 3.245, 10.121], [2.572, 3.329, 11.364], [4.742, 2.563, 18.129], [9.252, 0.925, 7.743], [0.346, 1.408, 5.61], [3.744, 4.482, 11.208], [6.62, 9.999, 7.606], [1.799, 3.466, 8.554], [5.679, 4.941, 7.38], [5.818, 0.955, 5.432], [6.314, 7.125, 10.473], [1.825, 1.175, 6.288], [10.46, 6.905, 12.164], [1.164, 7.209, 6.498], [4.845, 2.131, 5.983], [5.746, 4.946, 5.748], [4.413, 10.063, 12.213], [8.334, 9.911, 12.26], [1.703, 10.051, 6.293], [3.05, 0.505, 11.94], [3.512, 8.163, 10.739], [4.539, 4.617, 9.785], [9.026, 2.013, 12.128], [5.318, 7.782, 7.621], [0.31, 5.913, 7.072], [3.46, 8.271, 5.947], [3.485, 2.013, 11.5], [8.858, 8.914, 8.772], [5.643, 9.071, 8.554], [2.108, 0.597, 13.204], [2.117, 8.838, 8.372], [7.311, 4.863, 5.283], [4.976, 3.59, 5.231], [1.847, 2.175, 7.576], [2.095, 8.552, 6.773], [9.229, 7.424, 9.385], [10.332, 8.283, 13.059], [7.75, 0.7, 9.994], [9.296, 1.217, 6.113], [5.743, 7.439, 11.995], [3.434, 4.026, 8.741], [4.357, 10.012, 8.872], [9.771, 6.56, 8.098], [6.002, 3.754, 9.65], [6.4, 3.652, 8.064], [5.002, 7.804, 6.021], [8.697, 2.614, 5.537], [7.855, 6.665, 10.07], [8.28, 0.032, 5.564], [10.356, 7.353, 10.563], [3.946, 8.012, 13.695], [3.025, 4.979, 14.474], [8.954, 0.029, 9.059], [4.334, 8.399, 12.18], [9.315, 5.886, 12.517], [6.719, 10.214, 5.968], [3.318, 1.574, 5.71], [5.481, 2.404, 7.493], [9.713, 10.34, 14.487], [9.047, 9.227, 13.575], [8.514, 4.124, 6.095], [2.35, 10.423, 10.568], [6.064, 8.851, 5.344], [8.794, 0.669, 11.323], [5.229, 6.094, 9.856], [1.253, 4.799, 7.805], [1.598, 4.943, 13.713], [6.194, 2.421, 21.945], [8.588, 9.525, 19.58], [7.659, 2.419, 23.338], [10.018, 0.733, 20.023], [10.043, 4.16, 20.157], [0.941, 5.922, 21.948], [0.941, 9.426, 21.945], [0.944, 2.425, 21.955], [8.917, 9.435, 21.747], [3.705, 7.675, 23.704], [10.014, 2.596, 18.04], [5.389, 0.728, 16.235], [4.866, 7.65, 20.121], [6.511, 4.167, 23.767], [3.668, 9.436, 21.748], [0.618, 0.788, 17.969], [7.437, 0.707, 19.803], [3.703, 4.173, 23.715], [5.081, 7.67, 22.238], [7.664, 5.918, 23.337], [7.092, 9.513, 17.858], [1.266, 7.674, 23.757], [8.919, 2.422, 21.756], [5.075, 0.672, 22.237], [6.145, 4.241, 18.032], [4.906, 5.957, 18.229], [7.264, 2.404, 17.936], [10.325, 0.675, 22.24], [1.306, 0.998, 16.153], [6.153, 7.614, 18.186], [3.568, 9.203, 19.56], [6.516, 7.67, 23.763], [3.501, 5.764, 19.652], [6.02, 0.818, 18.147], [7.664, 9.423, 23.334], [3.552, 2.57, 19.719], [1.84, 9.832, 18.749], [9.874, 9.53, 17.984], [2.413, 5.922, 23.334], [6.191, 9.421, 21.948], [2.412, 2.423, 23.342], [8.951, 4.174, 23.711], [2.523, 4.962, 17.844], [1.26, 0.672, 23.766], [7.493, 5.929, 17.791], [2.245, 4.18, 20.185], [1.263, 7.769, 16.479], [7.149, 4.723, 13.617], [8.95, 0.671, 23.712], [2.385, 7.426, 19.339], [4.538, 0.622, 19.878], [8.725, 5.94, 19.549], [6.508, 0.672, 23.763], [2.015, 2.215, 18.515], [3.702, 0.675, 23.711], [1.263, 4.176, 23.769], [10.328, 7.675, 22.235], [8.616, 2.443, 19.581], [0.696, 7.952, 18.328], [10.327, 4.171, 22.243], [7.578, 7.693, 19.677], [8.918, 5.924, 21.751], [8.956, 7.676, 23.704], [3.671, 5.92, 21.751], [2.412, 9.426, 23.332], [3.668, 2.427, 21.756], [5.076, 4.168, 22.242], [10.041, 7.774, 20.096], [6.192, 5.918, 21.952], [0.891, 4.098, 18.632], [4.534, 8.981, 17.876], [4.867, 4.155, 20.084], [5.475, 4.297, 16.15], [7.58, 4.23, 19.692], [0.133, 2.019, 14.107], [3.569, 2.613, 16.074], [5.807, 7.382, 16.06], [8.072, 4.142, 11.585], [8.862, 5.927, 14.997], [1.382, 6.25, 12.697], [0.385, 4.56, 14.688], [1.687, 3.616, 12.676], [3.311, 6.632, 16.39], [5.397, 5.654, 14.246], [10.336, 5.924, 18.241], [10.036, 0.22, 10.289], [1.468, 9.401, 14.773], [6.02, 9.376, 15.165], [7.979, 8.294, 14.341]]}, "structure_after_r2SCAN": {"cell_angstrom": [10.5, 10.5, 29.0], "elements": "O O O O Si O Si O O O O O Si O O Si Si Si O Si Si O O O Si O Si O O Si O O O Si O O O O O Si Si O O Si O O O O O Si Si O O O O O O Si Si O Si O O O Si Si O O Si O O Si O Hf Hf O O O O O O O O O O O O Hf O O Hf Hf O O O Hf Hf O O Hf O Hf Hf O Hf Hf Hf Hf O O Hf O Hf O O O O O O O O O O Hf O O O O Hf Hf Hf Hf O O O O Hf O Hf O O Hf O O O O Sr Sr O Sr Sr O O O Sr Pr O O Sr Pr O", "tags": "01001111001000010100011011110001001000001110110010001011111100011010110121211222221112211222122211121112112111222212111121112122211212222221211111111111111111111", "positions_angstrom": [[7.958, 3.794, 7.592], [6.269, 8.612, 9.914], [5.118, 6.359, 5.292], [9.864, 5.05, 6.041], [3.04, 9.319, 9.622], [1.449, 3.143, 10.08], [2.52, 3.215, 11.345], [3.87, 2.251, 17.773], [9.252, 0.925, 7.743], [0.346, 1.408, 5.61], [3.682, 4.388, 11.207], [6.62, 9.999, 7.606], [1.799, 3.466, 8.554], [5.679, 4.941, 7.38], [5.818, 0.955, 5.432], [6.278, 7.102, 10.452], [1.825, 1.175, 6.288], [10.265, 6.828, 12.098], [1.164, 7.209, 6.498], [4.845, 2.131, 5.983], [5.746, 4.946, 5.748], [4.375, 9.957, 12.216], [8.143, 9.736, 12.122], [1.703, 10.051, 6.293], [3.024, 0.421, 11.992], [3.49, 8.103, 10.648], [4.5, 4.58, 9.8], [8.708, 1.886, 12.156], [5.318, 7.782, 7.621], [0.31, 5.913, 7.072], [3.46, 8.271, 5.947], [3.472, 1.931, 11.544], [8.858, 8.914, 8.772], [5.643, 9.071, 8.554], [2.111, 0.546, 13.279], [2.117, 8.838, 8.372], [7.311, 4.863, 5.283], [4.976, 3.59, 5.231], [1.847, 2.175, 7.576], [2.095, 8.552, 6.773], [9.178, 7.413, 9.361], [10.113, 8.163, 13.044], [7.637, 0.642, 9.91], [9.296, 1.217, 6.113], [5.686, 7.388, 11.967], [3.417, 4.027, 8.722], [4.357, 10.012, 8.872], [9.771, 6.56, 8.098], [5.964, 3.724, 9.643], [6.4, 3.652, 8.064], [5.002, 7.804, 6.021], [8.697, 2.614, 5.537], [7.791, 6.65, 9.969], [8.28, 0.032, 5.564], [10.285, 7.36, 10.534], [3.728, 7.855, 13.551], [2.759, 4.828, 14.27], [8.911, 0.024, 9.05], [4.252, 8.292, 12.111], [9.094, 5.824, 12.369], [6.719, 10.214, 5.968], [3.318, 1.574, 5.71], [5.481, 2.404, 7.493], [9.447, 10.244, 14.367], [8.794, 9.096, 13.497], [8.514, 4.124, 6.095], [2.322, 10.368, 10.604], [6.064, 8.851, 5.344], [8.587, 0.569, 11.299], [5.181, 6.054, 9.861], [1.253, 4.799, 7.805], [1.34, 4.79, 13.531], [5.347, 2.153, 21.608], [7.777, 9.254, 19.25], [6.811, 2.151, 23.001], [9.185, 0.455, 19.673], [9.22, 3.898, 19.807], [0.093, 5.653, 21.612], [0.094, 9.158, 21.608], [0.096, 2.156, 21.618], [8.069, 9.166, 21.41], [2.858, 7.407, 23.367], [9.167, 2.324, 17.653], [4.746, 0.471, 15.91], [4.019, 7.387, 19.785], [5.664, 3.899, 23.43], [2.821, 9.168, 21.412], [-0.205, 0.529, 17.661], [6.601, 0.409, 19.487], [2.856, 3.905, 23.378], [4.234, 7.402, 21.902], [6.816, 5.65, 23.0], [6.306, 9.226, 17.526], [0.419, 7.406, 23.42], [8.072, 2.154, 21.419], [4.228, 0.404, 21.9], [5.345, 3.953, 17.819], [4.078, 5.682, 17.893], [6.421, 2.12, 17.68], [9.478, 0.406, 21.903], [0.813, 0.894, 16.01], [5.33, 7.34, 17.975], [2.712, 8.944, 19.243], [5.669, 7.401, 23.426], [2.661, 5.492, 19.318], [5.174, 0.531, 17.874], [6.816, 9.155, 22.997], [2.719, 2.298, 19.396], [1.009, 9.525, 18.361], [9.05, 9.26, 17.626], [1.566, 5.653, 22.997], [5.343, 9.153, 21.612], [1.564, 2.155, 23.006], [8.104, 3.905, 23.374], [1.692, 4.688, 17.531], [0.412, 0.403, 23.429], [6.654, 5.665, 17.594], [1.424, 3.95, 19.876], [0.404, 7.458, 16.091], [7.017, 4.632, 13.711], [8.103, 0.403, 23.375], [1.572, 7.158, 18.946], [3.701, 0.354, 19.572], [7.924, 5.669, 19.235], [5.661, 0.404, 23.426], [1.031, 1.88, 18.515], [2.854, 0.406, 23.374], [0.415, 3.907, 23.432], [9.481, 7.406, 21.898], [7.798, 2.159, 19.251], [-0.131, 7.683, 17.968], [9.48, 3.903, 21.906], [6.765, 7.445, 19.423], [8.071, 5.656, 21.414], [8.108, 7.407, 23.368], [2.823, 5.651, 21.414], [1.565, 9.158, 22.996], [2.821, 2.158, 21.42], [4.228, 3.9, 21.905], [9.241, 7.493, 19.734], [5.345, 5.649, 21.615], [0.083, 3.799, 18.316], [3.735, 8.779, 17.585], [4.045, 3.888, 19.735], [4.91, 3.938, 15.89], [6.77, 3.94, 19.42], [-0.264, 1.964, 14.072], [3.145, 2.278, 15.494], [5.154, 7.13, 15.88], [7.81, 4.034, 11.687], [8.734, 5.914, 15.0], [1.174, 6.114, 12.553], [0.126, 4.428, 14.502], [1.49, 3.438, 12.556], [2.56, 6.396, 16.128], [5.103, 5.464, 14.23], [9.485, 5.652, 17.843], [9.92, 0.24, 10.33], [1.203, 9.338, 14.746], [5.664, 9.117, 15.042], [7.7, 8.195, 14.252]]}, "notes_on_the_results": {"known_limit": "Where our DFT code holds a lanthanide's 4f shell in the core, it uses pslibrary's PAW files with an added f projector. That projector was set by agreement with VASP, so a repeat in VASP isn't wholly independent. "}, "run_times": ["melt and quench of 2 cells with the learned potential PET-MAD, 64 runs (161 atoms): 2,069 to 5,123 s each on 4 vCPUs (AMD EPYC, Intel Xeon).", "r²SCAN relaxation in our DFT code, 127 runs (161 atoms): 134 to 1,292 s each on 16 vCPUs (AMD EPYC, Intel Xeon).", "HSE06 single point in our DFT code, 4 runs (161 atoms): 418 to 782 s each on 16 vCPUs (AMD EPYC, Intel Xeon)."]}